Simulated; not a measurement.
{"material": "amorphous SiO₂/largely crystalline HfO₂ with an oxide layer of 75% Al and 25% Te", "family": "dipole layers between amorphous silica and largely crystalline hafnia", "design": {"dopant": "Al", "codopant": "Te", "share": 25}, "added_cations_1e14_per_cm2": {"Al": 5.44, "Te": 1.81}, "method": "Learned potentials made this structure. NEP89 quenched the two films, and PET-MAD relaxed them, and then, with every mass set to 25 u, melted the middle of the stack at 5000 K, held it at 3200 K for 4.5 ps, cooled it to 1400 K in 9 ps and then to 100 K, and relaxed it. r²SCAN at 500 eV (PAW, Γ point, dipole correction) then relaxed it for up to 12 steps, towards 0.12 eV/Å. Atoms tagged 0 stayed where the potentials put them, and those tagged 2 moved as one body. The undoped stacks' and crystalline oxides' values were calculated beforehand in the DFT code, with the same PAW files. A threshold shift is the vacuum step of a blank, which is the same stack with a layer of HfO₂, less this stack's.", "check_against_measurements": "This method missed its check: for six elements, differences between mean shifts were 0.32 V off, where 0.25 was allowed and predicting no change gives 0.44. That supports a large change's direction, and not its size. The other quantities are unchecked. Measured with Al alone, in other stacks: +40 mV for each 10¹⁴/cm² (Suarez-Segovia et al., IEEE Electron Device Letters), and +0.12 V for 0.56 nm of its oxide (Zheng et al., IEEE Transactions on Electron Devices, 2022). No measured shift was compared for Te.", "limits": "There is no silicon channel, gate metal or fixed charge, and the layer was put at the interface by hand. The potentials have no explicit long-range electrostatics. PET-MAD's energies favour large dipoles more than r²SCAN's do, so it probably exaggerates differences between layers. The slab's free faces can set its gap. The melt's height is fixed by an assumed volume for each oxide, which the added thickness mostly repeats.", "note": "This is one small glass. Its step scatters from glass to glass by 0.6 to 1.2 V, depending on the layer, so only the mean of many is a prediction. A state's shares are as the DFT code divides it among the atoms, and another division would give other shares.", "zero_of_the_shifts": "The blank only adds HfO₂ to HfO₂, which should shift nothing, yet its vacuum step lies 0.26 ± 0.05 V from that of the stack with no layer, for an unknown cause. So the zero of these shifts is unsure by about that much, and those from the blank were mostly more negative than the measured ones. This layer's mean shift is negative from the blank and positive from the stack with no layer, so the calculation doesn't show which way it moves a threshold.", "threshold_shift_of_all_cells_V": {"mean": -0.056, "standard_error": 0.079, "cells": 127, "mean_from_the_stack_with_no_layer": 0.21}, "r2SCAN": {"vacuum_step_hafnia_less_silica_eV": -1.712, "slab_gap_eV": 3.756, "highest_filled_state_shares": {"O": 0.95, "Si": 0.03, "Hf": 0.0, "Al": 0.01, "Te": 0.0}, "lowest_empty_state_shares": {"O": 0.45, "Si": 0.03, "Hf": 0.01, "Al": 0.02, "Te": 0.48}, "threshold_shift_V": 0.072, "largest_force_left_eV_per_angstrom": 0.062, "dopants": {"Al": {"effective_coordination_number": 4.37, "oxygen_bond_angstrom": 1.815, "share_of_its_oxygens_on_Si": 0.38, "share_of_its_oxygens_on_Hf": 0.57}, "Te": {"effective_coordination_number": 2.96, "oxygen_bond_angstrom": 1.877, "share_of_its_oxygens_on_Si": 0.33, "share_of_its_oxygens_on_Hf": 0.33}}, "Si_O_Si_bridges": 42, "oxygens_on_one_Si": 12, "O_O_bonds": 0}, "HSE06_on_that_structure": {"vacuum_step_hafnia_less_silica_eV": -1.825, "slab_gap_eV": 4.918}, "structure_from_the_learned_potentials": {"cell_angstrom": [10.5, 10.5, 29.0], "elements": "O O Si O Si O Si O O O O Si O Si O O Si O O O O O O Si O O O O Si O O O Si Si Si O O Si O O Si O Si O O Si Si O O Si O Si Si O Si Si O O O O O O O O O O O Si O O Si Si O O Hf Hf O O O Hf Hf O O O O Hf Hf O Hf O Hf Hf O O O O O O O Hf Hf O O O O O O O O O Hf Hf O O O Hf Hf O O Hf O Hf O O O O Hf O Hf Hf O Hf Hf O O O O O Hf O Hf O O O O O O O Al Te Al O Al O O O O Al Al O O O O Al Te", "tags": "000011001110110101010000001100001000010110110011101011110100011001001010111221221112122122212111212211112111122112121222212221112221122212121221111111111111111111111", "positions_angstrom": [[2.664, 7.051, 7.543], [5.564, 3.476, 8.015], [6.219, 0.589, 7.045], [2.446, 10.055, 8.955], [5.252, 4.284, 11.808], [6.245, 0.754, 15.444], [6.163, 3.412, 6.514], [1.375, 8.033, 5.511], [3.493, 2.492, 14.978], [6.695, 6.909, 10.156], [8.83, 8.968, 12.096], [8.824, 4.387, 7.332], [4.948, 5.919, 11.862], [8.043, 3.11, 12.056], [7.292, 1.156, 8.157], [0.021, 7.09, 12.352], [5.41, 6.345, 6.021], [4.066, 7.224, 9.816], [6.736, 7.254, 5.712], [0.195, 9.94, 10.255], [0.376, 8.959, 7.762], [8.032, 5.595, 8.012], [9.531, 3.603, 8.573], [0.558, 3.048, 8.595], [3.46, 4.846, 8.593], [6.916, 9.828, 6.31], [6.884, 4.257, 11.99], [8.182, 10.364, 10.194], [0.179, 8.973, 6.164], [4.008, 6.889, 5.327], [3.392, 2.081, 8.615], [5.607, 4.732, 5.697], [9.677, 8.183, 13.208], [7.649, 8.38, 6.502], [3.836, 6.4, 8.47], [9.908, 4.815, 6.192], [5.872, 1.86, 6.048], [9.427, 10.21, 11.194], [5.21, 6.528, 7.619], [1.252, 7.702, 9.959], [0.633, 3.746, 11.453], [7.77, 8.082, 8.113], [5.272, 7.177, 10.9], [9.289, 6.804, 9.978], [9.162, 8.438, 5.865], [3.307, 0.58, 7.992], [7.93, 6.817, 9.097], [9.852, 0.84, 12.236], [0.845, 5.253, 10.823], [0.934, 4.253, 6.086], [1.732, 3.355, 12.524], [4.21, 3.451, 8.879], [7.242, 1.087, 9.784], [5.716, 0.666, 10.353], [1.105, 9.151, 9.196], [5.219, 0.649, 16.653], [0.987, 2.714, 5.465], [4.764, 3.614, 10.392], [1.383, 4.032, 7.616], [1.86, 5.415, 5.453], [4.829, 0.07, 7.741], [0.944, 2.827, 10.124], [7.762, 2.337, 10.626], [2.594, 0.757, 6.538], [7.766, 3.491, 6.533], [9.567, 3.698, 11.965], [0.278, 0.039, 5.657], [2.464, 6.873, 5.923], [5.13, 8.633, 11.687], [0.528, 1.597, 7.846], [0.214, 6.718, 10.75], [1.073, 1.298, 6.316], [4.793, 6.808, 20.088], [8.908, 7.756, 14.55], [8.818, 5.026, 19.521], [2.472, 8.709, 23.253], [1.002, 8.712, 21.859], [1.042, 10.402, 16.402], [8.973, 8.72, 21.652], [2.474, 1.708, 23.252], [8.752, 8.86, 19.362], [10.362, 1.641, 18.161], [7.882, 0.108, 19.024], [1.327, 10.461, 23.673], [7.761, 3.227, 19.227], [2.473, 5.206, 23.25], [10.39, 3.459, 22.137], [4.636, 4.571, 17.424], [7.727, 5.211, 23.237], [3.771, 6.958, 23.622], [5.136, 6.96, 22.147], [3.606, 5.287, 19.383], [3.77, 10.459, 23.628], [10.167, 3.462, 20.062], [8.194, 8.242, 17.163], [7.301, 5.582, 18.149], [8.973, 1.71, 21.655], [4.92, 0.088, 20.06], [1.005, 5.208, 21.854], [5.134, 10.46, 22.149], [0.806, 6.688, 18.213], [5.419, 9.789, 17.524], [2.572, 3.558, 19.72], [6.882, 8.096, 19.349], [3.719, 8.714, 21.667], [2.167, 5.12, 17.64], [9.751, 6.89, 19.776], [5.097, 3.604, 19.924], [2.073, 6.597, 19.646], [6.248, 8.711, 21.853], [5.137, 3.459, 22.146], [3.196, 4.126, 16.083], [10.438, 8.667, 18.044], [6.251, 1.708, 21.86], [5.163, 1.909, 17.727], [10.392, 6.96, 22.135], [4.055, 1.895, 19.596], [9.024, 6.963, 23.605], [6.58, 10.458, 23.671], [7.726, 8.711, 23.238], [8.976, 5.212, 21.652], [4.843, 8.678, 19.367], [1.326, 3.46, 23.673], [9.022, 10.463, 23.615], [3.723, 1.707, 21.666], [0.848, 7.402, 16.083], [8.972, 1.606, 19.554], [2.64, 5.52, 14.833], [7.728, 1.709, 23.242], [10.388, 10.463, 22.14], [3.771, 3.455, 23.622], [1.207, 10.314, 18.36], [1.062, 3.31, 18.428], [6.251, 5.211, 21.852], [6.581, 3.463, 23.668], [1.329, 6.957, 23.668], [2.932, 9.007, 18.3], [9.021, 3.461, 23.608], [9.711, 9.008, 15.966], [3.722, 5.206, 21.666], [6.439, 3.655, 17.749], [1.004, 1.711, 21.857], [6.582, 6.962, 23.666], [2.389, 1.32, 18.759], [3.47, 8.151, 15.299], [0.244, 9.237, 13.948], [3.687, 0.208, 16.168], [10.297, 10.359, 20.016], [3.054, 2.383, 13.201], [5.413, 0.011, 12.137], [10.477, 0.548, 13.829], [1.556, 1.225, 14.066], [2.242, 1.229, 15.676], [3.743, 0.75, 12.397], [4.467, 3.465, 12.906], [9.132, 0.453, 15.121], [10.202, 4.966, 18.066], [6.792, 7.276, 17.751], [3.972, 8.876, 16.802], [1.752, 2.763, 16.614], [7.786, 2.245, 13.398], [7.438, 2.972, 16.263], [5.02, 7.467, 17.524], [7.704, 1.67, 15.051], [2.031, 7.266, 14.546]]}, "structure_after_r2SCAN": {"cell_angstrom": [10.5, 10.5, 29.0], "elements": "O O Si O Si O Si O O O O Si O Si O O Si O O O O O O Si O O O O Si O O O Si Si Si O O Si O O Si O Si O O Si Si O O Si O Si Si O Si Si O O O O O O O O O O O Si O O Si Si O O Hf Hf O O O Hf Hf O O O O Hf Hf O Hf O Hf Hf O O O O O O O Hf Hf O O O O O O O O O Hf Hf O O O Hf Hf O O Hf O Hf O O O O Hf O Hf Hf O Hf Hf O O O O O Hf O Hf O O O O O O O Al Te Al O Al O O O O Al Al O O O O Al Te", "tags": "000011001110110101010000001100001000010110110011101011110100011001001010111221221112122122212111212211112111122112121222212221112221122212121221111111111111111111111", "positions_angstrom": [[2.664, 7.051, 7.543], [5.564, 3.476, 8.015], [6.219, 0.589, 7.045], [2.446, 10.055, 8.955], [5.313, 4.297, 11.782], [6.528, 0.588, 15.273], [6.163, 3.412, 6.514], [1.375, 8.033, 5.511], [3.801, 2.281, 14.844], [6.755, 6.891, 10.16], [8.916, 8.952, 12.102], [8.824, 4.387, 7.332], [5.018, 5.93, 11.862], [8.119, 3.104, 12.013], [7.292, 1.156, 8.157], [0.136, 7.036, 12.246], [5.41, 6.345, 6.021], [4.107, 7.216, 9.818], [6.736, 7.254, 5.712], [0.265, 9.849, 10.278], [0.376, 8.959, 7.762], [8.032, 5.595, 8.012], [9.531, 3.603, 8.573], [0.558, 3.048, 8.595], [3.46, 4.846, 8.593], [6.916, 9.828, 6.31], [6.942, 4.238, 11.973], [8.274, 10.375, 10.19], [0.179, 8.973, 6.164], [4.008, 6.889, 5.327], [3.392, 2.081, 8.615], [5.607, 4.732, 5.697], [9.841, 8.129, 13.12], [7.649, 8.38, 6.502], [3.836, 6.4, 8.47], [9.908, 4.815, 6.192], [5.872, 1.86, 6.048], [9.508, 10.189, 11.191], [5.21, 6.528, 7.619], [1.338, 7.638, 9.873], [0.697, 3.71, 11.421], [7.77, 8.082, 8.113], [5.33, 7.176, 10.88], [9.356, 6.791, 9.92], [9.162, 8.438, 5.865], [3.307, 0.58, 7.992], [7.97, 6.816, 9.084], [9.982, 0.82, 12.208], [0.916, 5.192, 10.729], [0.934, 4.253, 6.086], [1.809, 3.314, 12.478], [4.21, 3.451, 8.879], [7.314, 1.08, 9.772], [5.813, 0.642, 10.358], [1.146, 9.109, 9.171], [5.516, 0.472, 16.486], [0.987, 2.714, 5.465], [4.797, 3.619, 10.383], [1.383, 4.032, 7.616], [1.86, 5.415, 5.453], [4.829, 0.07, 7.741], [0.955, 2.766, 10.109], [7.841, 2.349, 10.58], [2.594, 0.757, 6.538], [7.766, 3.491, 6.533], [9.637, 3.709, 11.946], [0.278, 0.039, 5.657], [2.464, 6.873, 5.923], [5.216, 8.631, 11.665], [0.528, 1.597, 7.846], [0.296, 6.662, 10.652], [1.073, 1.298, 6.316], [5.163, 6.628, 19.904], [9.15, 7.663, 14.485], [9.194, 4.853, 19.346], [2.85, 8.533, 23.078], [1.38, 8.536, 21.684], [1.358, 10.248, 16.243], [9.35, 8.544, 21.477], [2.852, 1.531, 23.077], [9.104, 8.671, 19.2], [10.739, 1.475, 17.998], [8.273, -0.071, 18.84], [1.704, 10.284, 23.498], [8.135, 3.052, 19.094], [2.851, 5.029, 23.075], [10.768, 3.282, 21.962], [4.993, 4.403, 17.228], [8.105, 5.035, 23.062], [4.149, 6.782, 23.447], [5.514, 6.784, 21.972], [3.976, 5.126, 19.184], [4.148, 10.282, 23.453], [10.549, 3.294, 19.891], [8.558, 8.053, 17.059], [7.649, 5.404, 18.019], [9.351, 1.534, 21.48], [5.275, -0.091, 19.891], [1.383, 5.032, 21.679], [5.512, 10.283, 21.974], [1.178, 6.522, 18.028], [5.746, 9.617, 17.354], [2.963, 3.387, 19.527], [7.225, 7.938, 19.182], [4.097, 8.537, 21.492], [2.533, 4.959, 17.452], [10.128, 6.714, 19.605], [5.485, 3.426, 19.727], [2.436, 6.422, 19.461], [6.626, 8.535, 21.678], [5.515, 3.282, 21.971], [3.548, 3.964, 15.883], [10.8, 8.5, 17.884], [6.628, 1.532, 21.685], [5.479, 1.73, 17.558], [10.77, 6.784, 21.96], [4.412, 1.717, 19.426], [9.401, 6.787, 23.43], [6.958, 10.281, 23.496], [8.103, 8.535, 23.063], [9.354, 5.036, 21.477], [5.182, 8.511, 19.188], [1.704, 3.284, 23.498], [9.4, 10.286, 23.44], [4.1, 1.53, 21.491], [1.185, 7.259, 15.888], [9.346, 1.431, 19.378], [2.903, 5.362, 14.664], [8.106, 1.532, 23.068], [10.766, 10.286, 21.965], [4.148, 3.279, 23.447], [1.563, 10.138, 18.198], [1.427, 3.152, 18.259], [6.628, 5.035, 21.677], [6.959, 3.287, 23.493], [1.707, 6.781, 23.493], [3.267, 8.796, 18.11], [9.399, 3.285, 23.433], [10.032, 8.886, 15.85], [4.1, 5.03, 21.491], [6.769, 3.481, 17.654], [1.382, 1.535, 21.682], [6.96, 6.785, 23.491], [2.755, 1.123, 18.613], [3.808, 7.936, 15.117], [0.466, 9.156, 13.809], [3.992, 0.001, 16.006], [10.676, 10.189, 19.852], [3.158, 2.314, 13.099], [5.536, -0.02, 12.123], [10.707, 0.465, 13.739], [1.779, 1.151, 13.958], [2.558, 1.056, 15.532], [3.874, 0.734, 12.291], [4.508, 3.51, 12.891], [9.4, 0.357, 15.033], [10.568, 4.796, 17.888], [7.14, 7.09, 17.6], [4.32, 8.672, 16.617], [2.118, 2.597, 16.472], [7.891, 2.19, 13.322], [7.776, 2.783, 16.191], [5.376, 7.284, 17.342], [7.972, 1.534, 14.94], [2.35, 7.104, 14.361]]}, "run_times": ["melt and quench of 2 cells with the learned potential PET-MAD, 64 runs (165 atoms): 1,908 to 4,987 s each on 4 vCPUs (AMD EPYC, Intel Xeon).", "r²SCAN relaxation, 128 runs (165 atoms): 108 to 736 s each on 16 vCPUs (AMD EPYC, Intel Xeon).", "HSE06 single point, 4 runs (165 atoms): 373 to 729 s each on 16 vCPUs (AMD EPYC, Intel Xeon)."]}